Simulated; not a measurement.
{"formula": "HfCuBi", "space_group": "Pmma", "property": "electric field gradients and quadrupole couplings", "method": {"name": "r²SCAN+rVV10", "program": "dft", "known_error": "In our tests on 74 crystals, none a known magnet or with a U, 83 quadrupole couplings lay typically 10% from the measured ones, but small ones can be far off, and in four salts with nearly degenerate d orbitals Fe's Mössbauer splittings were mostly 1.6 to 3 times too large."}, "notes": ["The gradients are for atoms at rest. Vzz is the tensor's principal value of largest size. A coupling is the size of eQVzz/h, for the isotope's tabulated quadrupole moment Q (Stone, IAEA, INDC(NDS)-0833, 2021, and for Bi arXiv:2503.19488). The gradients are calculated with harder PAW data than usual, which can change the gradients at elements other than Bi by about a tenth.", "Spin–orbit coupling is left out, which can move the gradients at and beside Hf and Bi. In our tests it moved some heavy elements' by next to nothing, and Bi's in Bi₂Se₃ by over half.", "The gradients are those of the magnetic state, whose order, uneven filling of the orbitals or slight distortion can give a site a gradient or an asymmetry that the structure's symmetry forbids. Where it makes a site's atoms differ, the largest is given. An NQR line leaves out the hyperfine field of that order, which would split it."], "caution": "Some of these results are doubtful; see the notes after them.", "structure": {"cell": {"a": 4.172, "b": 3.222, "c": 10.003}, "sites": [["Hf", "2e", 0.25, 0, 0.1545], ["Cu", "2f", 0.25, 0.5, 0.9367], ["Bi", "2f", 0.25, 0.5, 0.6651]], "relaxed_in": "r²SCAN+rVV10", "starting_structure": "a calculated one from the Alexandria database"}, "values": {"sites": {"Hf": {"Vzz_1e21_V_per_m2": -21.2, "asymmetry": 0.55, "isotope": "177Hf", "quadrupole_coupling_size_MHz": 1724, "highest_NQR_line_MHz": 358}, "Cu": {"Vzz_1e21_V_per_m2": 5.24, "asymmetry": 0.99, "isotope": "63Cu", "quadrupole_coupling_size_MHz": 27.9, "highest_NQR_line_MHz": 16.1}, "Bi": {"Vzz_1e21_V_per_m2": 44.1, "asymmetry": 0.78, "Vzz_axis": "along b", "isotope": "209Bi", "quadrupole_coupling_size_MHz": 450, "highest_NQR_line_MHz": 71.2}}}, "ground_state": {"method": "r²SCAN+rVV10", "program": "dft", "energy_above_hull_meV_per_atom": 41, "magnetic_order": "antiferromagnetic"}, "notes_on_the_results": {"notes": ["At Bi, a coarser mesh of k-points changes the gradient by 8%.", "By Löwdin's projections, Bi's p orbital along the axis of Vzz holds 0.99 electrons, and the two across it 1.23 each on average. These counts move charge from anions to cations, so they compare only between sites with like neighbours, and to about 0.03 electron. In our tests such counts followed large changes of a gradient, but not always those of about 10%.", "At Hf and Cu, a coarser mesh of k-points may change the gradient by up to a quarter, or by 0.04 × 10²¹ V/m² where it is small.", "Where the asymmetry is near 1, Vzz's sign and axis say little.", "The remaining notes are on the crystal's structure and ground state.", "DFT often gives a metal weak moments that the real one lacks, so this one's may not be real."]}, "run_times": {"this_property": ["r²SCAN+rVV10 single point with electric field gradients, 2 runs (12 atoms, spin-polarised, 800 eV cutoff): 3.8 min (320 k-points) and 8.0 min (720 k-points) on 16 vCPUs (AMD EPYC).", "r²SCAN+rVV10 single point (12 atoms, 352 k-points, spin-polarised): 83 s on 16 vCPUs (AMD EPYC).", "Together these used 3.5 vCPU-hours."]}}